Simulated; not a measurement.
{"formula": "Cr2P2O7", "space_group": "C2/m", "property": "Bader charges", "method": {"name": "r²SCAN+U (U = 1 eV on Cr), with Bader's analysis of the density", "program": "our DFT code", "known_error": "In our tests on over 100 crystals, our DFT code's and VASP's mean charges of an element differed by 0.01 e in the median, and by about 0.3 e at most, in perchlorates, where our DFT code's match a calculation with all the electrons."}, "notes": ["Sites are numbered by element in the order of the structure's list, and are given only where an element's atoms differ by 0.05 e or more.", "A Bader charge is not an oxidation state: in a salt it's usually smaller, and in an alloy it also counts how the atoms share the space.", "Our own script averages the atoms' charges, and gives any maximum of the density on a bond between two like atoms of a non-metal or metalloid to those atoms.", "The remaining notes are on the crystal's structure and ground state.", "In our tests on oxides, the gap in r²SCAN with a U missed measured ones by 0.5 eV on average, and was about as often too wide as too narrow.", "r²SCAN+U can choose the wrong magnetic order, or give one to a crystal that really has none."], "structure": {"cell": {"a": 7.04, "b": 8.429, "c": 4.584, "beta": 108.35}, "sites": [["Cr", "4g", 0, 0.3118, 0], ["P", "4i", 0.1986, 0, 0.4097], ["O", "2c", 0, 0, 0.5], ["O", "4i", 0.3683, 0, 0.7189], ["O", "8j", 0.2022, 0.1497, 0.2299]], "relaxed_in": "r²SCAN+U (U = 1 eV on Cr)", "starting_structure": "a calculated one from the Alexandria database"}, "values": {"mean_charges_e": {"Cr": 1.55, "P": 3.91, "O": -1.56}, "charges_of_unlike_sites_e": {"O1": -1.65, "O2": -1.54, "O3": -1.55}, "mean_basin_volumes_Å3": {"Cr": 11.6, "P": 2.7, "O": 14.4}}, "ground_state": {"method": "r²SCAN+U", "program": "our DFT code", "energy_above_hull_meV_per_atom": 45, "magnetic_order": "antiferromagnetic"}, "notes_on_the_results": {"notes": ["The remaining notes are on the crystal's structure and ground state.", "Another structure of this formula, a measured one (COD 2100551) in space group C2/c, lies 6 meV per atom below the crystal."]}, "run_times": {"this_property": ["Our DFT code, r²SCAN+U single point with Bader charges (22 atoms, 144 k-points, spin-polarised): 60 s on 16 vCPUs (Intel Xeon)."]}}